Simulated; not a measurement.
{"material": "amorphous Ta₂O₅", "defect": "Os in place of Ta", "method": "These results are calculated by density functional theory, in the hybrid HSE06 unless a key names another functional. The film is modelled by 6 periodic cells, with no surface, which were chosen from 8 for a low energy and a wide gap. First the learned potential PET-MAD-S 1.6 quenched them from the melt at about 70 K/ps, with springs to keep hot anions from pairing. r²SCAN then aged each by keeping whichever of over 100 local disturbances lowered it, and r²SCAN+rVV10 relaxed it to zero stress. Plain r²SCAN then relaxed its atoms once more. Each site is a random Ta atom of a cell. The film only relaxes about the defect, and isn't melted or annealed with it, so an impurity that was there during growth may be bonded otherwise. Our plane-wave PAW DFT code relaxed each charge at fixed volume and spin, first in r²SCAN (500 eV) from distorted starts and from the neighbouring charges' structures, and then in HSE06 (450 eV) from the best of those, at Γ. Spin–orbit coupling and zero-point motion are left out. Charged cells have Kumagai and Oba's correction, and vertical levels that of Gake et al., both in our own code, with the film's dielectric constants from perturbation theory in r²SCAN, at Γ in one to three of its cells.", "known_error": "In our tests, mostly on vacancies, H and main-group guests in oxides and nitrides, a site's thermodynamic level in HSE06 moved by 0.05 eV in VASP at the same structures (root mean square), by 0.2 in a cell four times as large, and by 0.2 with 60% more starts, which moved a mean of six sites by 0.1. Most hardly moved, and a few by 1 eV or more. Those starts moved HSE06's vertical levels by 0.4 eV, and formation energies in both HSE06 and r²SCAN by 0.2, apart from two sites in Si₃N₄. Where we compared them, HSE06's gaps of such cells lay from about 1.5 eV under measured ones (SiO₂ and AlN) to about 1 over (Nb₂O₅), so whether a level near an edge is in a real film's gap isn't settled.", "check_against_measurements": "In HSE06, eleven vertical levels in amorphous oxides were 0.9 eV from measured absorption, photoemission and detrapping energies (root mean square), which misses our bar of 0.6, though an absorption also has the attraction that these leave out. The error in a change was 1.2 eV, against 2.1 for predicting none. HSE06's thermodynamic levels in two silicate glasses failed against redox potentials in melts: under 80% of pairs were in order, and changes were worse than predicting none. A melt compensates each charge and these cells don't, and the errors follow the defect's charge, by about 1 eV for each unit.", "definitions": "A level is the Fermi level at which two relaxed charges are equal in energy, whatever barrier lies between them. A vertical level keeps the atoms of its first charge, and has no attraction between electron and hole. Each method's edges are its own highest filled and lowest empty levels of the same cell with nothing added. They can be tail states, and they and the film's own traps can lie on the miscoordinated atoms that a fast quench leaves. U is the level at which a charge gains an electron less that at which it loses one. It is given only at sites where every carrier is on or beside the defect, and the spin on the Os changes in both steps with no bond between anions made or broken, so its mean needn't be the difference of the mean levels. A carrier counts as spread if under about half of it lies in a sphere of 15 atoms' volume. So small a cell can't hold a shallow, hydrogen-like state. A state with no unpaired electron is spin-restricted. Each method has its own state of each charge, which is the lowest that it found, except that one with a spread carrier has to be 0.7 eV lower to count, and one with a carrier trapped elsewhere 0.5 eV. Charges that weren't tried can be lower, as the film itself can trap further carriers. A bond is any contact within 0.45 Å of the covalent radii's sum that no third atom bridges at over 80°. Formation energies have the Fermi level at the method's own valence edge, and exchange atoms with hcp Os and bcc Ta. They leave out what the glass itself gained, where undoing the defect shows a gain. If the Os held all the change, its formal valence would be the charge plus 5. An atom's spin or share is that in its Voronoi cell.", "charges_tried": ["+1", "0", "−1", "−2", "−3"], "site": "1 of 6", "place_angstrom": [9.72, 8.22, -0.1], "bonds_of_the_Ta_that_was_there_in_r2scan": "O at 1.80, O at 1.87, O at 1.87, O at 2.04, O at 2.15 Å", "the_host_cells_atoms_by_number_of_bonds_in_r2scan": {"O": {"2": 53, "3": 22}, "Ta": {"5": 9, "6": 20, "7": 1}}, "structure_before_relaxing_made_from_the_r2scan_host": {"lattice_angstrom": [[11.413, -0.349, -0.217], [-0.349, 11.32, 0.13], [-0.217, 0.13, 11.125]], "positions_angstrom": {"O1": [8.39, 8.03, 9.64], "O2": [5.21, 3.06, 1.51], "O3": [7.69, 10.3, 8.72], "O4": [4.25, 1.83, 8.13], "O5": [6.27, 1.08, 4.28], "O6": [5.85, 6.81, 9.1], "O7": [4.13, 5.44, 6.31], "O8": [10.69, 1.02, 4.06], "O9": [8.63, 0.53, 6.04], "O10": [5.92, 9.08, 10.5], "O11": [3.2, 9.25, 10.87], "O12": [-0.06, 3.34, 7.17], "O13": [9.57, 10.36, 0.02], "O14": [6.86, 10.73, 1.04], "O15": [0.57, 10.47, 2.25], "O16": [1.5, 1.7, 1.94], "O17": [8.65, 8.27, 1.44], "O18": [6.28, 3.87, 9.94], "O19": [6.14, 5.51, 0.68], "O20": [3.11, 7.39, 8.04], "O21": [9.28, 5.94, 2.8], "O22": [1.87, -0.03, 10.65], "O23": [9.98, 3.54, 9.46], "O24": [7.25, 4.32, 3.04], "O25": [9.88, 3.52, 2.8], "O26": [8.43, 2.85, 4.96], "O27": [3.79, 1.83, 3.54], "O28": [4.26, 0.06, 5.82], "O29": [0.79, 9.4, 8.11], "O30": [2.76, 4.32, 2.14], "O31": [4.85, 0.27, 10.2], "O32": [7.99, 2.65, 7.74], "O33": [5.07, 8.6, 1.82], "O34": [8.62, 4.3, 0.26], "O35": [10.56, 4.83, 5.13], "O36": [10.38, 7.06, 7.51], "O37": [-0.1, 9.56, 10.89], "O38": [4.64, -0.11, 1.82], "O39": [7.36, 7.9, 7.12], "O40": [9.51, 7.58, 5.26], "O41": [2.03, 5.76, 4.74], "O42": [10.84, 8.05, 3.03], "O43": [1.51, 5.67, 7.2], "O44": [3.31, 2.27, -0.01], "O45": [3.38, 6.04, 10.67], "O46": [-0.06, 10.22, 5.11], "O47": [5.37, 9.81, 4.08], "O48": [7.79, 2.05, 1.37], "O49": [1.08, 4.5, 9.56], "O50": [0.58, 5.94, 2.25], "O51": [5.66, 3.14, 6.14], "O52": [4.26, 6.37, 3.05], "O53": [8.23, 5.36, 8.29], "O54": [10.3, 0.76, 1.53], "O55": [6.51, 0.71, 7.27], "O56": [1.75, 1.97, 8.68], "O57": [1.31, 8.18, 5.63], "O58": [0.87, 3.44, 4.14], "O59": [4.16, 7.89, 5.22], "O60": [0.0, 1.75, 10.65], "O61": [-0.08, 3.71, 1.16], "O62": [7.08, 7.5, 3.71], "O63": [2.76, 10.75, 8.67], "O64": [1.24, 7.51, 9.92], "O65": [10.34, 6.47, 0.13], "O66": [8.16, 1.45, 9.95], "O67": [2.15, 7.98, 2.87], "O68": [8.76, 9.84, 3.85], "O69": [7.89, 5.47, 5.55], "O70": [9.85, 9.88, 6.76], "O71": [5.2, 9.53, 7.87], "O72": [10.32, 0.97, 8.2], "O73": [2.59, 10.44, 4.03], "O74": [3.85, 4.58, 8.75], "O75": [2.52, 3.27, 6.22], "Ta76": [1.1, 9.34, 3.69], "Ta77": [3.37, 2.61, 1.91], "Ta78": [4.61, 0.02, 3.74], "Ta79": [1.64, 9.44, 9.86], "Ta80": [-0.04, 2.52, 2.77], "Ta81": [3.16, 1.22, 9.7], "Ta82": [8.88, 4.51, 4.22], "Ta83": [5.29, 7.96, 3.55], "Ta84": [5.01, 10.03, 0.52], "Ta85": [5.13, 5.49, 10.12], "Ta86": [-0.27, 8.85, 6.7], "Ta87": [9.63, 10.88, 5.09], "Ta88": [4.08, 3.7, 7.03], "Ta89": [6.92, 3.82, 1.33], "Ta90": [2.92, 6.97, 6.23], "Ta91": [0.11, 2.85, 9.08], "Ta92": [0.8, 4.33, 5.88], "Ta93": [10.36, 4.92, 1.32], "Ta94": [4.39, 11.24, 7.65], "Ta95": [8.16, 3.8, 9.28], "Ta96": [2.38, 6.06, 2.94], "Ta97": [8.63, 6.63, 6.84], "Ta98": [8.56, 0.57, 0.56], "Ta99": [8.53, 0.69, 8.09], "Ta100": [6.61, 8.67, 8.83], "Ta101": [0.32, 0.05, 0.55], "Ta102": [9.0, 7.9, 3.32], "Ta103": [2.12, 6.02, 9.21], "Ta104": [7.01, 1.89, 5.72], "Os105": [9.72, 8.22, -0.1]}}, "gap_in_hse06_ev": 4.85, "gap_in_r2scan_ev": 3.75, "levels": [{"charges": "+1/0", "above_valence_edge_in_hse06_ev": 2.34, "below_conduction_edge_in_hse06_ev": 2.51, "above_valence_edge_in_r2scan_ev": 1.77}, {"charges": "0/−1", "above_valence_edge_in_hse06_ev": 3.13, "below_conduction_edge_in_hse06_ev": 1.72, "above_valence_edge_in_r2scan_ev": 2.51}, {"charges": "−1/−2", "above_valence_edge_in_hse06_ev": 3.66, "below_conduction_edge_in_hse06_ev": 1.2, "above_valence_edge_in_r2scan_ev": 2.88}, {"charges": "−2/−3", "above_valence_edge_in_hse06_ev": 3.97, "below_conduction_edge_in_hse06_ev": 0.89, "above_valence_edge_in_r2scan_ev": 3.15}], "vertical_levels": [{"from_charge": "+1", "to_charge": "0", "above_valence_edge_in_hse06_ev": 3.45, "below_conduction_edge_in_hse06_ev": 1.4}, {"from_charge": "0", "to_charge": "+1", "above_valence_edge_in_hse06_ev": 0.91, "below_conduction_edge_in_hse06_ev": 3.94}, {"from_charge": "0", "to_charge": "−1", "above_valence_edge_in_hse06_ev": 4.08, "below_conduction_edge_in_hse06_ev": 0.77}, {"from_charge": "−1", "to_charge": "0", "above_valence_edge_in_hse06_ev": 2.2, "below_conduction_edge_in_hse06_ev": 2.66}, {"from_charge": "−1", "to_charge": "−2", "above_valence_edge_in_hse06_ev": 4.48, "below_conduction_edge_in_hse06_ev": 0.37}, {"from_charge": "−2", "to_charge": "−1", "above_valence_edge_in_hse06_ev": 2.61, "below_conduction_edge_in_hse06_ev": 2.25}, {"from_charge": "−2", "to_charge": "−3", "above_valence_edge_in_hse06_ev": 4.86, "below_conduction_edge_in_hse06_ev": -0.01, "notes_on_hse06": ["Here it lies within the conduction band."]}, {"from_charge": "−3", "to_charge": "−2", "above_valence_edge_in_hse06_ev": 3.11, "below_conduction_edge_in_hse06_ev": 1.74}], "u_by_charge_in_hse06_ev": {"0": 0.79, "−1": 0.53, "−2": 0.31}, "states_in_hse06": [{"charge": "+1", "unpaired_electrons": 2, "carriers": "on or beside the defect", "lowest_of_the_charges_tried_at_fermi_levels": "below 2.34 eV", "formation_energy_in_r2scan_ev": 6.48, "correction_included_in_hse06_ev": 0.07, "bonds_of_the_added_Os": "O at 1.73, O at 1.76, O at 1.86, O at 1.89, O at 2.08 Å", "atoms_with_most_spin": [{"atom": "Os105", "spin": 1.16}, {"atom": "O65", "spin": 0.25, "from_the_added_atom_angstrom": 1.9, "bonds": "Os at 1.86, Ta at 1.96 Å"}, {"atom": "O1", "spin": 0.21, "from_the_added_atom_angstrom": 1.7, "bonds": "Os at 1.73, Ta at 2.25 Å"}, {"atom": "O17", "spin": 0.17, "from_the_added_atom_angstrom": 1.8, "bonds": "Os at 1.76, Ta at 2.10 Å"}], "other_minima": [{"uncorrected_energy_over_this_in_hse06_ev": 0.17, "unpaired_electrons": 0}], "unpaired_electrons_tried_in_either_method": [0, 2], "starts": {"HSE06": 2, "r²SCAN": 10}, "largest_force_ev_per_angstrom": 0.013, "relaxed_positions_of_atoms_that_moved_over_0.15_angstrom": {"O1": [8.52, 8.07, 9.73], "O39": [7.5, 7.88, 7.25]}}, {"charge": "0", "unpaired_electrons": 3, "carriers": "on or beside the defect", "lowest_of_the_charges_tried_at_fermi_levels": "above 2.34 eV and below 3.13 eV", "formation_energy_in_r2scan_ev": 8.24, "bonds_of_the_added_Os": "O at 1.85, O at 1.86, O at 1.87, O at 2.03, O at 2.09, O at 2.16 Å", "atoms_with_most_spin": [{"atom": "Os105", "spin": 1.92}, {"atom": "O1", "spin": 0.26, "from_the_added_atom_angstrom": 1.9, "bonds": "Os at 1.85, Ta at 1.97 Å"}, {"atom": "O17", "spin": 0.22, "from_the_added_atom_angstrom": 1.9, "bonds": "Os at 1.86, Ta at 1.96 Å"}, {"atom": "O65", "spin": 0.22, "from_the_added_atom_angstrom": 1.9, "bonds": "Os at 1.87, Ta at 1.91 Å"}], "other_minima": [{"uncorrected_energy_over_this_in_hse06_ev": 0.03, "unpaired_electrons": 1}], "unpaired_electrons_tried_in_either_method": [1, 3], "starts": {"HSE06": 2, "r²SCAN": 13}, "largest_force_ev_per_angstrom": 0.051, "relaxed_positions_of_atoms_that_moved_over_0.15_angstrom": {"O1": [8.5, 8.16, 9.9], "O13": [9.48, 10.27, 0.19], "O15": [0.85, 10.64, 2.1], "O16": [1.53, 1.84, 2.01], "O17": [8.28, 8.02, 1.41], "O28": [4.31, -0.08, 5.85], "O39": [7.55, 7.93, 7.23], "O42": [10.57, 8.39, 2.28], "O46": [-0.15, 10.02, 4.85], "O67": [1.97, 7.93, 2.8], "O70": [10.03, 9.96, 6.66], "O71": [5.36, 9.54, 7.98], "Ta76": [1.08, 9.43, 3.47], "Ta100": [6.82, 8.66, 8.99], "Os105": [9.74, 8.26, 0.29]}}, {"charge": "−1", "unpaired_electrons": 2, "carriers": "on or beside the defect", "lowest_of_the_charges_tried_at_fermi_levels": "above 3.13 eV and below 3.66 eV", "formation_energy_in_r2scan_ev": 10.75, "correction_included_in_hse06_ev": 0.05, "bonds_of_the_added_Os": "O at 1.87, O at 1.93, O at 1.93, O at 2.06, O at 2.10, O at 2.22 Å", "atoms_with_most_spin": [{"atom": "Os105", "spin": 1.41}, {"atom": "O17", "spin": 0.21, "from_the_added_atom_angstrom": 1.9, "bonds": "Os at 1.87, Ta at 1.93 Å"}], "other_minima": [{"uncorrected_energy_over_this_in_hse06_ev": 0.1, "unpaired_electrons": 2}, {"uncorrected_energy_over_this_in_hse06_ev": 0.12, "unpaired_electrons": 0}, {"uncorrected_energy_over_this_in_hse06_ev": 0.49, "unpaired_electrons": 4}], "unpaired_electrons_tried_in_either_method": [0, 2, 4], "starts": {"HSE06": 4, "r²SCAN": 18}, "largest_force_ev_per_angstrom": 0.018, "relaxed_positions_of_atoms_that_moved_over_0.15_angstrom": {"O1": [8.46, 8.16, 9.9], "O15": [0.81, 10.63, 2.09], "O16": [1.54, 1.85, 2.03], "O17": [8.32, 8.08, 1.44], "O22": [1.79, -0.02, 10.51], "O28": [4.31, -0.1, 5.85], "O39": [7.54, 7.93, 7.22], "O42": [10.63, 8.35, 2.38], "O46": [-0.13, 10.05, 4.88], "O67": [1.99, 7.93, 2.79], "O70": [10.03, 9.95, 6.68], "O71": [5.36, 9.53, 7.96], "Ta76": [1.06, 9.41, 3.46], "Ta94": [4.48, 11.11, 7.7], "Ta100": [6.89, 8.61, 9.02], "Ta101": [0.25, -0.01, 0.43], "Os105": [9.8, 8.29, 0.33]}}, {"charge": "−2", "unpaired_electrons": 1, "carriers": "on or beside the defect", "lowest_of_the_charges_tried_at_fermi_levels": "above 3.66 eV and below 3.97 eV", "formation_energy_in_r2scan_ev": 13.63, "correction_included_in_hse06_ev": 0.23, "bonds_of_the_added_Os": "O at 1.93, O at 1.97, O at 1.99, O at 2.10, O at 2.12, O at 2.23 Å", "atoms_with_most_spin": [{"atom": "Os105", "spin": 0.75}], "other_minima": [{"uncorrected_energy_over_this_in_hse06_ev": 0.16, "unpaired_electrons": 1}, {"uncorrected_energy_over_this_in_hse06_ev": 0.37, "unpaired_electrons": 3}], "unpaired_electrons_tried_in_either_method": [1, 3, 5], "starts": {"HSE06": 3, "r²SCAN": 16}, "largest_force_ev_per_angstrom": 0.04, "relaxed_positions_of_atoms_that_moved_over_0.15_angstrom": {"O1": [8.43, 8.18, 9.96], "O2": [5.29, 2.93, 1.51], "O15": [0.81, 10.61, 2.12], "O16": [1.56, 1.86, 2.06], "O17": [8.1, 8.05, 1.41], "O18": [6.29, 3.92, 9.77], "O28": [4.33, -0.07, 5.85], "O30": [2.91, 4.32, 2.15], "O39": [7.5, 7.94, 7.21], "O42": [10.74, 8.3, 2.47], "O46": [-0.12, 10.09, 4.89], "O50": [0.6, 5.79, 2.32], "O53": [8.37, 5.42, 8.22], "O65": [10.32, 6.45, 0.3], "O70": [10.0, 9.95, 6.67], "O71": [5.35, 9.55, 7.95], "Ta76": [1.09, 9.38, 3.51], "Ta94": [4.48, 11.12, 7.71], "Ta97": [8.71, 6.7, 6.71], "Ta100": [6.93, 8.6, 9.04], "Ta101": [0.25, -0.07, 0.45], "Ta102": [8.92, 7.96, 3.07], "Os105": [9.79, 8.3, 0.44]}}, {"charge": "−3", "unpaired_electrons": 0, "carriers": "on or beside the defect", "lowest_of_the_charges_tried_at_fermi_levels": "above 3.97 eV", "formation_energy_in_r2scan_ev": 16.78, "correction_included_in_hse06_ev": 0.51, "bonds_of_the_added_Os": "O at 1.98, O at 2.01, O at 2.03, O at 2.12, O at 2.13, O at 2.21 Å", "other_minima": [{"uncorrected_energy_over_this_in_hse06_ev": 0.46, "unpaired_electrons": 2}], "unpaired_electrons_tried_in_either_method": [0, 2, 4], "starts": {"HSE06": 2, "r²SCAN": 12}, "largest_force_ev_per_angstrom": 0.025, "relaxed_positions_of_atoms_that_moved_over_0.15_angstrom": {"O1": [8.45, 8.23, 9.98], "O2": [5.3, 2.93, 1.5], "O13": [9.38, 10.42, -0.05], "O15": [0.85, 10.62, 2.09], "O16": [1.58, 1.89, 2.12], "O17": [8.0, 8.05, 1.37], "O18": [6.29, 3.94, 9.74], "O22": [1.77, -0.03, 10.49], "O30": [2.95, 4.32, 2.16], "O37": [-0.13, 9.53, 10.75], "O39": [7.52, 7.96, 7.22], "O42": [10.79, 8.3, 2.45], "O46": [-0.11, 10.08, 4.88], "O50": [0.63, 5.77, 2.3], "O53": [8.37, 5.44, 8.22], "O65": [10.29, 6.48, 0.38], "O70": [10.03, 9.97, 6.67], "O71": [5.35, 9.56, 7.95], "Ta76": [1.07, 9.38, 3.48], "Ta86": [-0.2, 8.83, 6.57], "Ta94": [4.49, 11.13, 7.71], "Ta97": [8.73, 6.73, 6.71], "Ta100": [6.95, 8.62, 9.05], "Ta101": [0.21, -0.17, 0.42], "Ta102": [8.89, 8.0, 2.95], "Os105": [9.79, 8.4, 0.49]}}]}